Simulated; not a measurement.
{"formula": "Rb2ZnBr4", "space_group": "Pnma", "property": "spin–orbit splittings at the band edges", "method": {"name": "r²SCAN with spin–orbit coupling", "program": "dft", "known_error": "In our tests on 11 semiconductors with no atom heavier than tellurium, r²SCAN's split-off energies were typically 5% under the measured ones (in Carrier and Wei, arXiv:cond-mat/0403409), while its gaps are usually too narrow, and its spin splittings have had only one test against measurement (Sakano et al., arXiv:1205.3005)."}, "notes": ["The bands, and so the gap, were made self-consistent with spin–orbit coupling, with no atom moved.", "The crystal has an inversion, which with time reversal keeps every level twofold, so no band's spins are split.", "The remaining notes are on the crystal's structure and ground state.", "The gap of a halide in r²SCAN+rVV10 is typically 25 to 35% too narrow, by our tests."], "values": {"r²SCAN_gap_without_the_coupling_eV": 4.38, "r²SCAN_gap_with_the_coupling_eV": 4.29, "valence_top_at": "Γ", "conduction_bottom_at": "Γ", "valence_spin_splitting_meV": 0, "valence_spin_splitting_coefficient_α_eV_Å": 0, "conduction_spin_splitting_meV": 0, "conduction_spin_splitting_coefficient_α_eV_Å": 0}, "structure": {"cell": {"a": 9.66, "b": 7.488, "c": 13.178}, "sites": [["Rb", "4c", 0.0207, 0.25, 0.1707], ["Rb", "4c", 0.3778, 0.25, 0.9163], ["Zn", "4c", 0.2741, 0.25, 0.5763], ["Br", "4c", 0.0205, 0.25, 0.9082], ["Br", "4c", 0.1849, 0.25, 0.4055], ["Br", "8d", 0.1746, 0.5079, 0.6548]], "relaxed_in": "r²SCAN+rVV10", "starting_structure": "a calculated one from the Materials Project"}, "ground_state": {"method": "r²SCAN+rVV10", "program": "dft", "energy_above_hull_meV_per_atom": 0, "magnetic_order": "none"}, "notes_on_the_results": {"notes": ["Without the coupling, neither edge is a threefold level that lies clear of the other bands, so no split-off energy is given.", "The remaining notes are on the crystal's structure and ground state.", "The crystal's relaxation began in space group Pna2_1 with 28 atoms in the primitive cell, and ended within 0.03 Å of the higher symmetry of space group Pnma."]}, "run_times": {"this_property": ["r²SCAN single point (28 atoms, 12 k-points): 26 s on 4 vCPUs (AMD EPYC).", "r²SCAN single point (28 atoms, 54 k-points): 21 s on 16 vCPUs (AMD EPYC).", "r²SCAN single point with band energies (28 atoms, 12 k-points, bands at 47 k-points): 35 s on 16 vCPUs (AMD EPYC).", "r²SCAN single point with band energies (28 atoms, 12 k-points, bands at 4 k-points): 29 s on 4 vCPUs (AMD EPYC).", "r²SCAN+SOC single point with band energies (28 atoms, 12 k-points, with a search for the band edges over many further k-points): 38 s on 16 vCPUs (AMD EPYC).", "Together these used 29 vCPU-minutes."]}}